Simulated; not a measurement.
{"formula": "K2UGeO6", "space_group": "P4_2/m", "property": "Raman spectrum", "method": {"name": "harmonic modes at Γ, from force constants, Born charges and Raman tensors by perturbation theory in r²SCAN, with Placzek's formula for a powder's areas at 532 nm and 300 K, off resonance", "program": "The DFT code, with our own scripts for the modes, their symmetries and their areas", "known_error": "In our tests on 40 insulators, half of 110 measured Raman lines were met within 1.4%, and nine in ten within 7%; the line of largest area was the one that is measured strongest in 8 of 10 crystals (whose spectra we took from memory), and no efficiency was set against a measured one."}, "notes": ["Strongest means of largest area. Widths aren't calculated, and a narrow line may stand taller.", "Only a few kinds of bond are examined in naming a mode's motion, so it may also stretch others.", "The vibrations are calculated without spin–orbit coupling, which can shift them with such heavy atoms.", "The remaining notes are on the crystal's structure and ground state.", "Where empty 5f levels set the gap, that in r²SCAN can be far narrower than a hybrid functional's, and we haven't tested it against measurement.", "With spin–orbit coupling a gap in r²SCAN is usually too narrow, so it needn't be nearer the real one than the gap without."], "caution": "Some of these results are doubtful; see the notes after them.", "structure": {"cell": {"a": 5.772, "c": 9.747}, "sites": [["K", "2c", 0, 0.5, 0], ["K", "2e", 0, 0, 0.25], ["U", "2d", 0, 0.5, 0.5], ["Ge", "2f", 0.5, 0.5, 0.25], ["O", "4j", 0.2056, 0.1197, 0], ["O", "8k", 0.2657, 0.3852, 0.3447]], "relaxed_in": "r²SCAN", "starting_structure": "a calculated one from the Open Quantum Materials Database"}, "values": {"lines_allowed_by_symmetry": 18, "strongest_line_cm-1": 752, "strongest_line_percent_of_area": 28, "strongest_line_efficiency_1e-9_per_cm_per_sr": 190, "total_efficiency_1e-9_per_cm_per_sr": 660, "lines": [{"frequency_cm-1": 75, "symmetry": "Eg", "area_percent_of_strongest": "<1", "kinetic_energy_and_motion": "O 67%, Ge 25%"}, {"frequency_cm-1": 124, "symmetry": "Eg", "area_percent_of_strongest": 5, "kinetic_energy_and_motion": "K 71%, O 27%"}, {"frequency_cm-1": 141, "symmetry": "Eg", "area_percent_of_strongest": 18, "kinetic_energy_and_motion": "O 71%, K 20%"}, {"frequency_cm-1": 160, "symmetry": "Bg", "area_percent_of_strongest": "<1", "kinetic_energy_and_motion": "K 94%"}, {"frequency_cm-1": 192, "symmetry": "Bg", "area_percent_of_strongest": "<1", "kinetic_energy_and_motion": "Ge 64%, O 31%"}, {"frequency_cm-1": 221, "symmetry": "Eg", "area_percent_of_strongest": 33, "kinetic_energy_and_motion": "O 79%, Ge 21%"}, {"frequency_cm-1": 242, "symmetry": "Ag", "area_percent_of_strongest": 14, "kinetic_energy_and_motion": "O 100%"}, {"frequency_cm-1": 272, "symmetry": "Bg", "area_percent_of_strongest": 17, "kinetic_energy_and_motion": "O 98%"}, {"frequency_cm-1": 275, "symmetry": "Ag", "area_percent_of_strongest": 3, "kinetic_energy_and_motion": "O 100%"}, {"frequency_cm-1": 351, "symmetry": "Ag", "area_percent_of_strongest": 8, "kinetic_energy_and_motion": "O 100%"}, {"frequency_cm-1": 366, "symmetry": "Bg", "area_percent_of_strongest": 3, "kinetic_energy_and_motion": "O 80%, Ge 19%"}, {"frequency_cm-1": 390, "symmetry": "Eg", "area_percent_of_strongest": 20, "kinetic_energy_and_motion": "O 71%, Ge 28%"}, {"frequency_cm-1": 392, "symmetry": "Bg", "area_percent_of_strongest": 2, "kinetic_energy_and_motion": "O 99%"}, {"frequency_cm-1": 667, "symmetry": "Eg", "area_percent_of_strongest": 82, "kinetic_energy_and_motion": "O 85%, Ge 15%; stretches Ge–O"}, {"frequency_cm-1": 721, "symmetry": "Bg", "area_percent_of_strongest": 6, "kinetic_energy_and_motion": "O 92%; stretches Ge–O and U–O"}, {"frequency_cm-1": 752, "symmetry": "Ag", "area_percent_of_strongest": 100, "kinetic_energy_and_motion": "O 100%; stretches U–O and Ge–O"}, {"frequency_cm-1": 835, "symmetry": "Ag", "area_percent_of_strongest": 45, "kinetic_energy_and_motion": "O 100%"}, {"frequency_cm-1": 841, "symmetry": "Bg", "area_percent_of_strongest": "<1", "kinetic_energy_and_motion": "O 95%"}], "optical_modes_by_where_symmetry_allows_them": {"Raman": "5Ag + 7Bg + 6Eg", "infrared": "7Au + 10Eu", "neither Raman nor infrared": "6Bu"}, "mean_electronic_permittivity": 3.26}, "ground_state": {"method": "r²SCAN", "program": "dft", "energy_above_hull_meV_per_atom": 0, "magnetic_order": "none"}, "notes_on_the_results": {"notes": ["The line at 667 cm⁻¹ is 82% as strong as the strongest, so a small error could make them change places.", "In the vibration at 752 cm⁻¹, with the largest move of an atom taken as 0.1 Å, the first-order changes of length include +0.07 Å for Ge–O (1.77 Å long), +0.10 Å for U–O (1.83 Å long) and −0.07 to −0.03 Å for K–O (2.50 to 2.85 Å long, and changing most at 2.50).", "For the three strongest lines, the sites with at least 15% of the kinetic energy are: O1 (54%) and O2 (46%) in the Ag line at 752 cm⁻¹; O2 (85%) and Ge (15%) in the Eg line at 667 cm⁻¹; O2 (55%) and O1 (45%) in the Ag line at 835 cm⁻¹. An element's sites are numbered in the structure's order.", "With a least direct gap of only 2.57 eV in r²SCAN, the Raman strengths are rough, and in our test a gap of 1.2 eV gave ZnO the wrong strongest line. They grow fast as a gap narrows, so any error in the gap shows in them, and a laser of 2.33 eV that is near the real gap, or above it, gives other strengths, by resonance.", "A compound of uranium(VI) may be coloured, and near resonance with the laser, even where its calculated gap is wide. In our own test HSE06 gave Cs₂UO₂Cl₄, in space group C2/m, a gap of 4.2 eV, whereas that crystal starts to absorb at 2.5 eV (as quoted by Oher et al., arXiv:1912.05408).", "Its harmonic spectrum, by frozen waves, has a mode of 25i cm⁻¹ at M, so the crystal may distort at 0 K, and all of this is for the undistorted structure."]}, "run_times": {"this_property": ["r²SCAN DFPT Γ-point phonons, permittivity and Born charges with their ground state (20 atoms, 75 k-points, 144-point k-mesh for the field's response in a reduced basis): 15 min on 16 vCPUs (AMD EPYC).", "r²SCAN DFPT Raman tensors and χ⁽²⁾ with their ground state (20 atoms, 48 k-points, 4×4×4 k-mesh for the field's response in a reduced basis): 13 min on 16 vCPUs (Intel Xeon).", "Together these used 7.5 vCPU-hours."]}}